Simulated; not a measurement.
{"formula": "La4RuN", "space_group": "C2/m", "property": "Mössbauer parameters", "of": {"nucleus": "99Ru"}, "method": {"name": "r²SCAN+rVV10", "program": "dft", "known_error": "In our tests its isomer shifts missed 11 measured ones by 0.06 mm/s on average, of a range of 1.9."}, "notes": ["The parameters are for atoms at rest. Velocities are for the γ ray of 89.4 keV. The coupling is eQVzz, for the excited level's tabulated quadrupole moment Q of +231 mb (Stone, IAEA, INDC(NDS)-0833, 2021).", "The hyperfine field rests on the calculated magnetic order, leaves out its orbital and dipolar parts, which can be as large, and isn't given as a value. In our tests on two oxides, with parallel spins, it was 0.9 and 2.9 times the measured one.", "The isomer shift is against Ru metal, from the density at the nucleus by a straight line that is fitted to the measured shifts of 11 sites. Four of those are complex ions, which we calculated in salts of our own choice. We haven't compared this nucleus's calculated couplings with measured ones.", "The gradients are those of the magnetic state, whose order, uneven filling of the orbitals or slight distortion can give a site a gradient or an asymmetry that the structure's symmetry forbids."], "caution": "The crystal's structure or ground state is in some doubt; see the notes after the results.", "structure": {"cell": {"a": 13.204, "b": 4.027, "c": 6.757, "beta": 103.55}, "sites": [["La", "4i", 0.1089, 0, 0.3903], ["La", "4i", 0.3851, 0, 0.1544], ["Ru", "2a", 0, 0, 0], ["N", "2d", 0, 0.5, 0.5]], "relaxed_in": "r²SCAN+rVV10", "starting_structure": "a calculated one from the Alexandria database"}, "values": {"sites": {"Ru": {"isomer_shift_mm_per_s": 0.33, "quadrupole_coupling_mm_per_s": 0.74, "Vzz_1e21_V_per_m2": 9.52, "asymmetry": 0.13, "Vzz_axis": "towards a neighbouring La", "contact_hyperfine_field_T": null}}}, "ground_state": {"method": "r²SCAN+rVV10", "program": "dft", "energy_above_hull_meV_per_atom": 94, "magnetic_order": "ferromagnetic", "kind_of_order_is_decided_in_this_method": false}, "notes_on_the_results": {"notes": ["At Ru the calculation gives a contact hyperfine field of +13.3 T, counted as positive along the crystal's net spin moment.", "By Löwdin's projections, Ru's d orbitals hold 7.52 electrons, and dxy + dx²−y² − (dxz + dyz)/2 − dz² is +0.10, with z along the axis of Vzz. These counts move charge from anions to cations, so they compare only between sites with like neighbours, and to about 0.03 electron. A positive imbalance makes Vzz more positive, but uneven p orbitals, which aren't counted, often outweigh it.", "The remaining notes are on the crystal's structure and ground state.", "The magnetic order is undecided, since the lowest states are too close to rank with confidence. DFT often gives a metal weak moments that the real one lacks, so this one's may not be real."]}, "run_times": {"this_property": ["r²SCAN+rVV10 single point with electric field gradients, 2 runs (6 atoms, spin-polarised): 68 s (1,024 k-points) and 2.2 min (2,304 k-points) on 16 vCPUs (AMD EPYC).", "r²SCAN+rVV10 single point (6 atoms, 540 k-points, spin-polarised): 41 s on 16 vCPUs (AMD EPYC).", "Together these used 64 vCPU-minutes."]}}